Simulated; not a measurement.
{"formula": "Sr2CaWN4", "space_group": "Pmn2_1", "property": "electric field gradients and quadrupole couplings", "method": {"name": "r²SCAN", "program": "dft", "known_error": "In our tests on 74 crystals, 83 quadrupole couplings of various elements lay typically 10% from the measured ones, and within 25% four times in five, though small ones can be far off."}, "notes": ["The gradients are for atoms at rest. Vzz is the tensor's principal value of largest size. A coupling is the size of eQVzz/h, for the isotope's tabulated quadrupole moment Q (Stone, IAEA, INDC(NDS)-0833, 2021). A site's number counts its element's sites in the structure's order.", "Spin–orbit coupling is left out, which can move the gradients at and beside W. In our tests it moved some heavy elements' by next to nothing, and Bi's in Bi₂Se₃ by over half.", "We haven't compared a gradient at W with measurement, so the known error doesn't cover it.", "The remaining notes are on the crystal's structure and ground state.", "The gap in r²SCAN is typically 20 to 30% too narrow, by our tests."], "caution": "Some of these results are doubtful; see the notes after them.", "structure": {"cell": {"a": 7.669, "b": 6.862, "c": 5.637}, "sites": [["Sr", "4b", 0.2443, 0.1762, 0], ["Ca", "2a", 0, 0.3563, 0.4923], ["W", "2a", 0, 0.6703, 0.9682], ["N", "2a", 0, 0.4103, 0.0739], ["N", "2a", 0, 0.6605, 0.6416], ["N", "4b", 0.2099, 0.8042, 0.044]], "relaxed_in": "r²SCAN", "starting_structure": "a calculated one from the Alexandria database"}, "values": {"sites": {"Sr": {"Vzz_1e21_V_per_m2": -4.95, "asymmetry": 0.2, "isotope": "87Sr", "quadrupole_coupling_size_MHz": 36.5, "highest_NQR_line_MHz": 6.07}, "Ca": {"Vzz_1e21_V_per_m2": 1.68, "asymmetry": 0.12, "isotope": "43Ca", "quadrupole_coupling_size_MHz": 1.66, "highest_NQR_line_MHz": 0.355}, "W": {"Vzz_1e21_V_per_m2": 18.7, "asymmetry": 0.35}, "N1": {"Vzz_1e21_V_per_m2": 1.46, "asymmetry": 0.33, "Vzz_axis": "at 87° to its shortest bond (to W)", "isotope": "14N", "quadrupole_coupling_size_MHz": 0.722, "highest_NQR_line_MHz": 0.602}, "N2": {"Vzz_1e21_V_per_m2": 0.55, "asymmetry": 0.12, "Vzz_axis": "at 67° to its shortest bond (to W)", "isotope": "14N", "quadrupole_coupling_size_MHz": 0.269, "highest_NQR_line_MHz": 0.21}, "N3": {"Vzz_1e21_V_per_m2": 1.31, "asymmetry": 0.97, "Vzz_axis": "at 68° to its shortest bond (to W)", "isotope": "14N", "quadrupole_coupling_size_MHz": 0.647, "highest_NQR_line_MHz": 0.642}}}, "ground_state": {"method": "r²SCAN", "program": "dft", "energy_above_hull_meV_per_atom": 55, "magnetic_order": "none"}, "notes_on_the_results": {"notes": ["By Löwdin's projections, N1's p orbital along the axis of Vzz holds 1.40 electrons, and the two across it 1.42 each on average; N2's p orbital along the axis of Vzz holds 1.39 electrons, and the two across it 1.39 each on average; N3's p orbital along the axis of Vzz holds 1.40 electrons, and the two across it 1.43 each on average. These counts move charge from anions to cations, so they compare only between sites with like neighbours, and to about 0.03 electron. In our tests an imbalance of under 0.2 electron followed the gradient poorly.", "Where the asymmetry is near 1, Vzz's sign and axis say little."]}, "run_times": {"this_property": ["r²SCAN single point with electric field gradients (16 atoms, 144 k-points): 29 s on 4 vCPUs (AMD EPYC).", "r²SCAN single point (16 atoms, 144 k-points): 33 s on 4 vCPUs (AMD EPYC).", "Together these used 4.1 vCPU-minutes."]}}